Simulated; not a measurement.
{"fragment": "SiHI2", "formula": "SiHI2", "face": "tetragonal MoSi₂(110)", "about": "Part of a network of reactions for the thermal atomic layer deposition of MoSi2 on itself. The slab was cut from the crystal at rev-vdW-DF2's lattice (a = 3.215, c = 7.867 Å), and is 6.8 Å thick, with its lowest 50% of atoms held and Mo and Si outermost. In rev-vdW-DF2 its surface energy is 8% above that of the lowest face that was tried, (112), at chemical potentials midway between those of the film's equilibria with its two neighbouring solids. In rev-vdW-DF2's tests of this slab with Cl, CO and an adatom, a finer k-mesh than the energies' moved an energy of adsorption by up to 0.005 eV (0.2%), a wider cell (where the site was the same) by 0.007 eV (0.3%), and more held layers by 0.04 eV (2.1%), where the percentages are of those energies' mean size. The film is taken to be this form of the crystal, though it may grow in another, or be amorphous.", "method": "Plane-wave PAW DFT. rev-vdW-DF2 made the structures and vibrations, from starts that learned potentials proposed, and r²SCAN+rVV10, optB88-vdW and RPBE are single points on those structures. optB88-vdW is close kin to rev-vdW-DF2, so their agreement shows little, and RPBE has no dispersion, so it binds large fragments too weakly. A star marks what is adsorbed. Each fragment is alone in its cell on a clean face, where a film that grows is crowded and rough. Energies are electronic, with no zero-point energy unless they say so. The slab is Mo28Si56, with its lowest 42 atoms held, in a cell of 1.25 nm² by 22.5 Å, with a dipole correction. Its k-mesh is 2×2 shifted for structures and 3×3 for energies, which are extrapolated from a Gaussian smearing of 0.2 eV. Each energy had a search for lower electronic states. rev-vdW-DF2's also tested for a magnet, and the other methods have spin only where it found one. Free molecules and solids were relaxed in rev-vdW-DF2 too, in cells and meshes of their own, and each method has one cutoff for them and the slab. Atoms count as bonded within 1.22 times the sum of their covalent radii plus 0.1 Å, and hollows of different stacking aren't told apart. Wavenumbers are with the slab held still, so by the reduced mass the stretch of a bond to one of its atoms is too low, by up to about half where that atom is much the lighter.", "search": "The learned potential PET-MAD relaxed 112 starts, which were made by docking it at random sites. It then tried 64 changes to the lowest. Another learned potential relaxed 144 more starts. DFT relaxed 3 of the proposed structures.", "known_errors": ["Against 9 binding energies of H, O and small molecules on Ru, Rh and Ir, derived from measurements, the mean absolute error was 0.33 eV (29% of the mean size) in rev-vdW-DF2, 0.49 (43%) in r²SCAN+rVV10, 0.33 (29%) in optB88-vdW and 0.29 (25%) in RPBE. In rev-vdW-DF2, all of them were too strong. RPBE's error is mostly that of NH₃ and two alkanes, which it binds too weakly or not at all. In rev-vdW-DF2, 7 differences between them of over 0.2 eV (0.61 on average) were 25% off, and 100% had the right sign. So rev-vdW-DF2 missed our pass mark (0.2 eV and 25%, with differences under 50% off and 85% right in sign). Trends between faces are barely tested. No measured case had a halogen, a precursor or a large ligand, or was on Mo or a compound.", "A random 75 early fragments were searched again, about three times as hard and from another seed. In rev-vdW-DF2 that found a state over 0.1 eV lower (3% of a mean formation energy) in 6 of them, by at most 0.8 eV. The larger ones among them had had about 50 to 65 starts on PET-MAD, where later ones have 112."], "first_starts_that_became_something_else_on_PET-MAD": {"SiH* + 2 I*": 35, "SiI* + H* + I*": 3, "SiHI* + I*": 2}, "formation_energy_eV": {"reaction": "2 HI(g) + SiH4(g) → SiHI2* + 2.5 H2(g)", "rev-vdW-DF2": -3.95, "r²SCAN+rVV10": -3.9, "optB88-vdW": -3.89, "RPBE": -2.54, "range": "1.41 eV, 39% of their mean size (0.06 eV without RPBE)", "signs": "agree"}, "in_rev-vdW-DF2": {"bonded": "I to 1 Mo (×2); Si to 1 Mo and 1 Si", "bonds_to_the_slab_Å": {"I1–Mo(s)": [2.88], "Si2–Mo(s)": [2.47], "Si2–Si(s)": [2.82], "I4–Mo(s)": [2.89]}, "own_bonds_Å": {"I1–Si2": 2.79, "Si2–H3": 1.51, "Si2–I4": 2.81}, "bader_charge_e": -0.45, "bader_charges_e": {"I1": -0.37, "Si2": 0.91, "H3": -0.62, "I4": -0.37}, "work_function_eV": {"clean": 4.45, "with_it": 4.62}, "d_band_centre_of_the_bonded_atoms_when_clean_eV": -0.11, "largest_move_of_a_slab_atom_Å": 0.17, "wavenumbers_cm-1": "37 52 65 87 100 102 154 184 273 561 606 2040", "structure_Å": "I1 0.00 0.00 2.69; Si2 -0.20 2.74 2.21; H3 0.06 3.06 3.66; I4 -2.96 2.50 2.69; Mo(s) -0.35 -0.78 -0.06; Si(s) -1.27 1.62 -0.15; Mo(s) 0.42 3.56 -0.03; Mo(s) -3.78 2.18 -0.06"}, "doubts": ["Some of these results are doubtful; see the notes after them."], "notes_on_the_results": {"doubts": ["In DFT 1 of its 3 starts didn't stay whole, and the lowest of those became SiH* + 2 I*, so this minimum may be a high and short-lived one, whose energy is no guide to how strongly the face binds it."]}, "run_times": ["a search for a fragment's poses with the learned potential PET-MAD (88 atoms): 461 s on 16 vCPUs (AMD EPYC).", "relaxations with a learned potential, and not DFT (88 atoms): 21 s on one shared H100.", "rev-vdW-DF2 relaxation of a slab, 4 runs (84 to 88 atoms): 23 to 552 s each on 16 vCPUs (AMD EPYC, Intel Xeon).", "rev-vdW-DF2 single point on a slab, with a search for lower electronic states, 3 runs (84 to 88 atoms): 35 to 324 s each on 16 vCPUs (AMD EPYC, Intel Xeon).", "r²SCAN+rVV10 single point on a slab, with a search for lower electronic states, 2 runs (84 to 88 atoms): 250 to 251 s each on 16 vCPUs (Intel Xeon).", "optB88-vdW single point on a slab, with a search for lower electronic states, 2 runs (84 to 88 atoms): 63 to 71 s each on 16 vCPUs (Intel Xeon).", "RPBE single point on a slab, with a search for lower electronic states, 2 runs (84 to 88 atoms): 39 to 101 s each on 16 vCPUs (AMD EPYC, Intel Xeon).", "rev-vdW-DF2 force constants of an adsorbate by finite differences in the DFT code (88 atoms): 525 s on 16 vCPUs (AMD EPYC)."]}